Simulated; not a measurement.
{"formula": "Ba5BiI5", "space_group": "C2/m", "property": "Bader charges", "method": {"name": "r²SCAN+rVV10, with Bader's analysis of the density", "program": "our DFT code", "known_error": "In our tests on over 100 crystals, our DFT code's and VASP's mean charges of an element differed by 0.01 e in the median, and by about 0.3 e at most, in perchlorates, where our DFT code's match a calculation with all the electrons."}, "notes": ["Sites are numbered by element in the order of the structure's list, and are given only where an element's atoms differ by 0.05 e or more.", "A Bader charge is not an oxidation state: in a salt it's usually smaller, and in an alloy it also counts how the atoms share the space.", "Our own script averages the atoms' charges, and gives any maximum of the density on a bond between two like atoms of a non-metal or metalloid to those atoms.", "Electrons between the atoms, as in an electride, count as an atom's unless the density has a maximum there.", "The values leave out spin–orbit coupling."], "values": {"mean_charges_e": {"Ba": 1.28, "Bi": -1.94, "I": -0.89}, "charges_of_unlike_sites_e": {"I1": -0.84, "I2": -0.91, "I3": -0.9}, "mean_basin_volumes_Å3": {"Ba": 31.4, "Bi": 61.7, "I": 55.9}}, "structure": {"cell": {"a": 15.438, "b": 6.971, "c": 9.905, "beta": 108.68}, "sites": [["Ba", "2a", 0, 0, 0], ["Ba", "4i", 0.3342, 0, 0.1591], ["Ba", "4i", 0.3399, 0, 0.6752], ["Bi", "2b", 0, 0.5, 0], ["I", "2d", 0, 0.5, 0.5], ["I", "4i", 0.1611, 0, 0.8177], ["I", "4i", 0.1651, 0, 0.3417]], "relaxed_in": "r²SCAN+rVV10", "starting_structure": "a calculated one from the Alexandria database"}, "ground_state": {"method": "r²SCAN+rVV10", "program": "our DFT code", "energy_above_hull_meV_per_atom": 26, "magnetic_order": "none"}, "run_times": {"this_property": ["Our DFT code, r²SCAN+rVV10 single point with Bader charges (11 atoms, 200 k-points): 62 s on 16 vCPUs (Intel Xeon)."]}}